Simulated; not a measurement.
{"formula": "Ca4In5", "space_group": "P6_3/mmc", "property": "relaxed structure and formation energy", "method": {"name": "r²SCAN", "program": "dft", "known_error": "On alloys and other crystals with few anions or none in our tests, it missed measured formation enthalpies by 0.05 eV per atom and volumes by 1.5% on average. Its competing phases and elements may have used any of our builds. Put on one zero, their energies agreed within 0.13 meV per atom in nine of ten, but about one magnetic run in fifty ended in another state."}, "notes": ["The hull is built from a list of measured and predicted phases of these elements, in the same method. Most of those were relaxed by a learned potential and then loosely by DFT, which in a few left the potential's cell as it was.", "The states at the Fermi level are averaged over about 0.1 eV.", "A label such as Ca1 counts that element's sites, in the structure's order.", "The formation energy is relative to fcc Ca and tetragonal In.", "Our list of phases has no other structure of this formula, so none was compared."], "caution": "Some of these results are doubtful; see the notes after them.", "structure": {"cell": {"a": 5.975, "c": 17.448}, "sites": [["Ca", "4e", 0, 0, 0.1444], ["Ca", "4f", "1/3", "2/3", 0.0714], ["In", "4f", "1/3", "2/3", 0.6068], ["In", "6h", 0.4964, 0.9928, 0.25]], "relaxed_in": "r²SCAN", "before_relaxation": {"source": "a guess, made by putting other elements into a known structure and scaling its cell", "space_group": "P6_3/mmc", "cell": {"a": 5.906, "c": 17.42}, "sites": [["Ca", "4e", 0, 0, 0.144], ["Ca", "4f", "1/3", "2/3", 0.0706], ["In", "4f", "1/3", "2/3", 0.639], ["In", "6h", 0.4905, 0.981, 0.25]]}}, "values": {"formation_energy_eV_per_atom": -0.446, "energy_above_hull_meV_per_atom": 143, "cohesive_energy_eV_per_atom": 2.7, "band_gap_eV": 0.0, "states_at_fermi_level_per_eV_per_atom": 0.5, "unenhanced_sommerfeld_coefficient_mJ_per_K2_per_mol_of_atoms": 1.17, "density_g_per_cm3": 4.52, "volume_Å3_per_atom": 29.97, "magnetic_order": "none", "dimensions_of_bonding": 3, "is_polar": false, "nearest_neighbours_Å": {"In–In": 2.92, "Ca–In": 3.11}, "neighbours": {"Ca1": "9 In at 3.51 Å and 4 Ca at 3.68 Å", "Ca2": "7 In (1 at 3.11, 3 at 3.50 and 3 at 3.54 Å) and 3 Ca at 3.68 Å", "In1": "3 In at 3.06 Å and 7 Ca (1 at 3.11, 3 at 3.50 and 3 at 3.51 Å)", "In2": "6 In (2 at 2.92, 2 at 3.05 and 2 at 3.06 Å) and 6 Ca (4 at 3.51 and 2 at 3.54 Å) [icosahedron]"}, "lowest_mixture_of_other_formulas": [{"formula": "CaIn", "space_group": "I4/mmm", "share_of_atoms": 0.667, "formation_energy_eV_per_atom": -0.586, "structure_is_from": "the Materials Project"}, {"formula": "CaIn2", "space_group": "P6_3/mmc", "share_of_atoms": 0.333, "formation_energy_eV_per_atom": -0.594, "structure_is_from": "the Materials Project"}], "energy_above_that_mixture_meV_per_atom": 143}, "notes_on_the_results": {"notes": ["DFT reaches this structure both by itself and after a learned potential has taken the relaxation's first steps. No distortion of lower symmetry was looked for, except any that an order of spins or orbitals brings, so the crystal may be unstable against one.", "The crystal's relaxation moved far from the starting structure.", "No lower state came from starting with parallel or opposed spins."]}, "run_times": {"relaxation_and_ground_state": ["The learned potential PET-MAD, first guess at the structure, which DFT may not use (18 atoms): 19 s on 4 vCPUs (AMD EPYC).", "r²SCAN single point, 7 runs (18 atoms): from 22 s (72 k-points, light settings) to 67 s (72 k-points, spin-polarised, light settings) on 4 vCPUs (Intel Xeon), summing to 5.9 min.", "r²SCAN single point, 4 runs: from 20 s (18 atoms, 243 k-points) to 43 s (36 atoms, 36 k-points, spin-polarised, light settings) on 16 vCPUs (Intel Xeon), summing to 2.2 min.", "r²SCAN relaxation, 3 runs (18 atoms): from 21 s (147 k-points, 5 steps) to 39 s (50 k-points, spin-polarised, 6 steps) on 16 vCPUs (Intel Xeon), summing to 97 s.", "r²SCAN single point with band energies (18 atoms, 147 k-points, bands at 63 k-points): 27 s on 16 vCPUs (Intel Xeon).", "Together these used 94 vCPU-minutes."]}}